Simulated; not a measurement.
{"material": "amorphous SiO₂/largely crystalline HfO₂ with an oxide layer of 75% Sc and 25% Ge", "family": "dipole layers between amorphous silica and largely crystalline hafnia", "design": {"dopant": "Ge", "codopant": "Sc", "share": 75}, "added_cations_1e14_per_cm2": {"Ge": 1.81, "Sc": 5.44}, "method": "Learned potentials made this structure. NEP89 quenched the two films, and PET-MAD relaxed them, and then, with every mass set to 25 u, melted the middle of the stack at 5000 K, held it at 3200 K for 4.5 ps, cooled it to 1400 K in 9 ps and then to 100 K, and relaxed it. r²SCAN at 500 eV (PAW, Γ point, dipole correction) then relaxed it for up to 12 steps, towards 0.12 eV/Å. Atoms tagged 0 stayed where the potentials put them, and those tagged 2 moved as one body. The undoped stacks' and crystalline oxides' values were calculated beforehand in the DFT code, with the same PAW files. A threshold shift is the vacuum step of a blank, which is the same stack with a layer of HfO₂, less this stack's.", "check_against_measurements": "This method missed its check: for six elements, differences between mean shifts were 0.32 V off, where 0.25 was allowed and predicting no change gives 0.44. That supports a large change's direction, and not its size. The other quantities are unchecked. No measured shift was compared for Ge. Measured with Sc alone, in other stacks: −0.05 V for a whole film of its oxide, with fixed charge taken out (Adachi et al., ECS Transactions 11(4), 157, 2007).", "limits": "There is no silicon channel, gate metal or fixed charge, and the layer was put at the interface by hand. The potentials have no explicit long-range electrostatics. PET-MAD's energies favour large dipoles more than r²SCAN's do, so it probably exaggerates differences between layers. The slab's free faces can set its gap. The melt's height is fixed by an assumed volume for each oxide, which the added thickness mostly repeats.", "note": "This is one small glass. Its step scatters from glass to glass by 0.6 to 1.2 V, depending on the layer, so only the mean of many is a prediction. A state's shares are as the DFT code divides it among the atoms, and another division would give other shares.", "zero_of_the_shifts": "The blank only adds HfO₂ to HfO₂, which should shift nothing, yet its vacuum step lies 0.26 ± 0.05 V from that of the stack with no layer, for an unknown cause. So the zero of these shifts is unsure by about that much, and those from the blank were mostly more negative than the measured ones. This layer's mean shift is negative from the blank and positive from the stack with no layer, so the calculation doesn't show which way it moves a threshold.", "threshold_shift_of_all_cells_V": {"mean": -0.05, "standard_error": 0.074, "cells": 128, "mean_from_the_stack_with_no_layer": 0.215}, "r2SCAN": {"vacuum_step_hafnia_less_silica_eV": -2.443, "slab_gap_eV": 3.472, "highest_filled_state_shares": {"O": 0.95, "Si": 0.02, "Hf": 0.0, "Sc": 0.01, "Ge": 0.01}, "lowest_empty_state_shares": {"O": 0.47, "Si": 0.0, "Hf": 0.51, "Sc": 0.02, "Ge": 0.0}, "threshold_shift_V": 0.85, "largest_force_left_eV_per_angstrom": 0.297, "dopants": {"Ge": {"effective_coordination_number": 3.93, "oxygen_bond_angstrom": 1.745, "share_of_its_oxygens_on_Si": 0.25, "share_of_its_oxygens_on_Hf": 0.38}, "Sc": {"effective_coordination_number": 4.57, "oxygen_bond_angstrom": 2.066, "share_of_its_oxygens_on_Si": 0.36, "share_of_its_oxygens_on_Hf": 0.56}}, "Si_O_Si_bridges": 41, "oxygens_on_one_Si": 14, "O_O_bonds": 0}, "structure_from_the_learned_potentials": {"cell_angstrom": [10.5, 10.5, 29.0], "elements": "O O O Si O Si O Si O O O Si Si O Si O Si O O Si O O O Si Si O O O Si Si O Si O Si O Si O Si O Si O O Si O Si O O O O Si O O O O O O O O O O Si O Si O Si O O O O O Si O O O O O Hf O Hf Hf Hf Hf O O O O Hf O O Hf O O Hf O O Hf O O Hf O O O Hf O O O O Hf O Hf Hf O O O Hf O Hf O Hf O Hf O O Hf O O O O O O O O O O Hf Hf O Hf O Hf O O Hf O O O Sc O Sc O O Sc O O Ge Sc O O O Ge O O Sc Sc O", "tags": "000101100101110000010110110111000110101010011011010010101100001101010001111121112211212122222212221121112121221222111212111222212112112122122112111111111111111111111", "positions_angstrom": [[5.747, 2.725, 7.805], [1.735, 3.892, 5.836], [0.318, 4.396, 7.983], [6.447, 2.908, 9.229], [6.294, 5.914, 7.665], [4.68, 2.894, 11.749], [3.808, 4.191, 12.147], [0.259, 4.372, 6.356], [9.318, 0.576, 5.575], [5.644, 8.844, 19.827], [5.131, 6.697, 5.569], [8.359, 1.273, 10.866], [0.39, 5.09, 9.498], [7.155, 3.646, 17.824], [8.843, 1.992, 6.235], [10.344, 5.91, 5.952], [7.461, 5.685, 8.767], [9.013, 8.357, 6.215], [1.593, 8.544, 7.939], [6.962, 9.107, 11.298], [6.5, 4.325, 5.614], [5.806, 9.1, 10.068], [8.904, 2.558, 11.789], [5.953, 2.95, 6.216], [1.721, 7.843, 9.448], [6.394, 8.529, 12.688], [3.918, 0.04, 8.802], [9.672, 5.889, 10.286], [10.261, 8.098, 14.918], [4.402, 8.977, 9.196], [9.634, 3.344, 5.745], [9.035, 6.769, 6.417], [1.346, 0.962, 8.607], [1.692, 6.341, 16.386], [2.367, 10.069, 12.653], [6.416, 5.857, 6.036], [0.828, 8.252, 10.692], [2.049, 9.017, 6.456], [7.282, 1.641, 9.725], [10.226, 0.905, 8.638], [7.128, 6.316, 10.189], [4.352, 7.884, 7.908], [3.193, 3.701, 6.565], [1.575, 6.197, 9.291], [8.481, 6.68, 11.069], [0.735, 9.336, 5.599], [3.219, 8.274, 10.077], [5.859, 2.549, 12.866], [9.304, 1.963, 7.804], [2.496, 1.138, 12.574], [8.743, 6.346, 7.989], [9.842, 10.011, 7.911], [3.24, 1.68, 13.992], [4.4, 3.028, 5.652], [8.36, 8.299, 10.967], [3.531, 5.275, 7.046], [5.348, 3.272, 10.329], [10.387, 3.99, 13.265], [7.236, 1.981, 5.9], [2.794, 10.474, 6.564], [9.833, 9.723, 6.311], [7.792, 6.409, 5.461], [0.061, 3.108, 11.947], [0.56, 3.836, 10.558], [3.943, 6.858, 6.672], [9.743, 0.836, 10.166], [7.516, 4.09, 9.084], [8.259, 6.089, 12.56], [2.828, 7.73, 5.858], [3.059, 2.506, 7.687], [2.815, 0.906, 7.916], [7.558, 0.113, 11.66], [2.125, 0.17, 19.836], [1.08, 2.316, 15.289], [5.064, 6.071, 19.012], [0.457, 1.825, 18.578], [0.324, 5.689, 23.108], [5.616, 3.372, 19.863], [8.722, 2.365, 18.105], [0.105, 10.478, 19.708], [2.075, 8.354, 22.004], [7.323, 5.69, 23.108], [5.966, 5.498, 13.512], [5.019, 2.059, 15.931], [7.324, 6.942, 21.525], [7.521, 8.94, 17.876], [9.073, 8.353, 22.006], [8.212, 3.962, 14.838], [7.321, 4.218, 21.72], [5.57, 3.102, 22.01], [0.322, 9.469, 21.721], [9.072, 4.542, 23.536], [7.324, 0.438, 23.114], [7.321, 1.692, 21.533], [2.411, 1.031, 16.997], [0.323, 0.437, 23.115], [5.578, 9.791, 23.536], [2.073, 4.54, 23.538], [10.144, 3.722, 15.313], [6.982, 1.08, 18.143], [7.326, 9.471, 21.717], [4.376, 0.946, 18.868], [7.394, 10.097, 19.478], [9.954, 4.041, 17.413], [5.568, 1.734, 23.487], [0.052, 9.684, 17.904], [2.071, 6.982, 23.476], [0.169, 4.588, 19.157], [5.573, 6.985, 23.478], [3.822, 5.69, 23.106], [2.521, 1.959, 18.763], [3.82, 4.217, 21.718], [9.071, 9.789, 23.539], [9.075, 1.732, 23.487], [3.22, 5.966, 19.602], [9.098, 8.904, 19.921], [3.03, 2.949, 15.659], [2.07, 1.73, 23.489], [0.496, 0.613, 16.406], [5.57, 4.544, 23.532], [3.75, 9.545, 19.317], [3.696, 1.61, 11.543], [4.257, 8.682, 17.573], [2.071, 3.1, 22.013], [0.323, 6.942, 21.523], [3.823, 6.942, 21.523], [2.076, 9.788, 23.534], [7.682, 6.378, 18.332], [9.075, 6.983, 23.48], [2.532, 7.949, 19.81], [2.077, 3.926, 19.812], [0.323, 1.69, 21.531], [8.887, 0.961, 19.661], [3.454, 6.894, 12.983], [9.071, 3.102, 22.012], [6.136, 7.492, 17.903], [3.82, 1.691, 21.531], [5.576, 8.354, 22.004], [10.299, 6.423, 19.075], [3.825, 0.437, 23.114], [3.828, 9.47, 21.72], [8.971, 3.71, 19.848], [5.505, 2.459, 17.95], [0.323, 4.217, 21.721], [9.316, 1.749, 16.308], [0.16, 9.662, 15.166], [7.492, 4.132, 13.139], [2.19, 5.959, 17.91], [7.06, 7.22, 13.972], [0.292, 7.262, 16.362], [1.102, 1.899, 12.237], [7.055, 4.78, 19.506], [4.546, 9.704, 14.876], [3.787, 4.523, 14.841], [4.217, 8.321, 15.798], [1.954, 8.163, 12.381], [2.806, 7.312, 15.691], [1.325, 4.927, 15.694], [5.733, 7.347, 15.893], [4.188, 5.402, 13.374], [3.58, 3.314, 17.654], [8.67, 7.814, 15.02], [9.38, 7.773, 18.054], [5.109, 1.018, 14.3], [0.553, 7.564, 13.656]]}, "structure_after_r2SCAN": {"cell_angstrom": [10.5, 10.5, 29.0], "elements": "O O O Si O Si O Si O O O Si Si O Si O Si O O Si O O O Si Si O O O Si Si O Si O Si O Si O Si O Si O O Si O Si O O O O Si O O O O O O O O O O Si O Si O Si O O O O O Si O O O O O Hf O Hf Hf Hf Hf O O O O Hf O O Hf O O Hf O O Hf O O Hf O O O Hf O O O O Hf O Hf Hf O O O Hf O Hf O Hf O Hf O O Hf O O O O O O O O O O Hf Hf O Hf O Hf O O Hf O O O Sc O Sc O O Sc O O Ge Sc O O O Ge O O Sc Sc O", "tags": "000101100101110000010110110111000110101010011011010010101100001101010001111121112211212122222212221121112121221222111212111222212112112122122112111111111111111111111", "positions_angstrom": [[5.747, 2.725, 7.805], [1.735, 3.892, 5.836], [0.318, 4.396, 7.983], [6.406, 2.952, 9.219], [6.294, 5.914, 7.665], [4.489, 3.286, 11.613], [3.669, 4.644, 11.895], [0.259, 4.372, 6.356], [9.318, 0.576, 5.575], [4.998, 9.854, 19.37], [5.131, 6.697, 5.569], [8.258, 1.293, 10.799], [0.31, 5.17, 9.463], [6.605, 4.562, 17.547], [8.843, 1.992, 6.235], [10.344, 5.91, 5.952], [7.461, 5.685, 8.767], [9.013, 8.357, 6.215], [1.593, 8.544, 7.939], [6.871, 9.201, 11.282], [6.5, 4.325, 5.614], [5.728, 9.132, 10.078], [8.692, 2.633, 11.658], [5.953, 2.95, 6.216], [1.678, 7.881, 9.435], [6.38, 8.605, 12.685], [3.918, 0.04, 8.802], [9.634, 6.03, 10.273], [9.92, 9.002, 14.79], [4.355, 8.979, 9.185], [9.634, 3.344, 5.745], [9.035, 6.769, 6.417], [1.346, 0.962, 8.607], [1.322, 7.255, 16.055], [2.183, 10.447, 12.497], [6.416, 5.857, 6.036], [0.702, 8.396, 10.576], [2.049, 9.017, 6.456], [7.157, 1.626, 9.676], [10.226, 0.905, 8.638], [7.103, 6.344, 10.175], [4.352, 7.884, 7.908], [3.193, 3.701, 6.565], [1.525, 6.241, 9.31], [8.442, 6.88, 10.982], [0.735, 9.336, 5.599], [3.154, 8.311, 10.056], [5.62, 2.975, 12.794], [9.304, 1.963, 7.804], [2.285, 1.51, 12.501], [8.743, 6.346, 7.989], [9.842, 10.011, 7.911], [2.979, 2.085, 13.917], [4.4, 3.028, 5.652], [8.263, 8.472, 10.799], [3.531, 5.275, 7.046], [5.284, 3.46, 10.236], [9.791, 4.238, 13.12], [7.236, 1.981, 5.9], [2.794, 10.474, 6.564], [9.833, 9.723, 6.311], [7.792, 6.409, 5.461], [-0.269, 3.282, 11.89], [0.377, 3.929, 10.541], [3.943, 6.858, 6.672], [9.675, 0.859, 10.154], [7.516, 4.09, 9.084], [8.205, 6.43, 12.513], [2.828, 7.73, 5.858], [3.059, 2.506, 7.687], [2.815, 0.906, 7.916], [7.452, 0.203, 11.669], [1.508, 1.046, 19.661], [0.844, 3.18, 15.366], [4.575, 7.048, 18.802], [-0.01, 2.677, 18.255], [-0.336, 6.85, 22.779], [4.966, 4.42, 19.556], [8.2, 3.309, 17.802], [-0.514, 11.437, 19.386], [1.415, 9.515, 21.674], [6.662, 6.851, 22.779], [5.743, 5.867, 13.333], [4.693, 2.734, 15.766], [6.664, 8.103, 21.196], [6.982, 9.883, 17.51], [8.413, 9.514, 21.677], [7.893, 5.151, 14.771], [6.661, 5.379, 21.392], [4.91, 4.263, 21.681], [-0.338, 10.629, 21.392], [8.411, 5.703, 23.206], [6.664, 1.598, 22.785], [6.661, 2.852, 21.204], [1.995, 1.311, 17.138], [-0.337, 1.598, 22.786], [4.917, 10.951, 23.207], [1.413, 5.701, 23.209], [9.792, 4.585, 15.156], [6.478, 2.006, 17.787], [6.666, 10.632, 21.388], [3.913, 1.881, 18.785], [6.773, 11.026, 19.11], [9.489, 4.932, 17.197], [4.908, 2.895, 23.158], [-0.618, 10.596, 17.614], [1.411, 8.143, 23.147], [-0.396, 5.587, 18.919], [4.913, 8.146, 23.149], [3.162, 6.851, 22.777], [2.006, 2.853, 18.731], [3.159, 5.378, 21.389], [8.411, 10.95, 23.21], [8.414, 2.893, 23.158], [2.712, 7.019, 19.294], [8.46, 9.883, 19.612], [2.808, 3.558, 15.366], [1.41, 2.891, 23.16], [0.076, 1.446, 16.222], [4.91, 5.705, 23.203], [3.022, 10.553, 18.527], [3.427, 2.06, 11.456], [3.847, 9.506, 16.983], [1.411, 4.26, 21.684], [-0.338, 8.102, 21.194], [3.163, 8.103, 21.194], [1.415, 10.949, 23.205], [7.19, 7.329, 18.072], [8.415, 8.144, 23.151], [2.037, 8.926, 19.265], [1.473, 4.823, 19.533], [-0.338, 2.851, 21.202], [8.288, 1.951, 19.374], [3.257, 7.384, 12.742], [8.411, 4.263, 21.683], [5.62, 8.436, 17.651], [3.16, 2.852, 21.202], [4.916, 9.515, 21.675], [9.88, 7.419, 18.686], [3.165, 1.598, 22.785], [3.167, 10.631, 21.391], [8.37, 4.716, 19.546], [4.982, 3.335, 17.77], [-0.337, 5.378, 21.392], [8.902, 2.66, 16.033], [-0.332, 10.615, 14.866], [7.35, 4.617, 13.029], [1.858, 6.77, 17.523], [7.016, 7.416, 14.058], [0.158, 8.411, 16.215], [0.834, 2.217, 12.379], [6.481, 5.766, 19.168], [4.47, 10.229, 14.358], [3.331, 5.178, 14.553], [3.967, 8.9, 15.278], [1.665, 8.575, 12.298], [2.489, 8.006, 15.192], [0.659, 6.013, 15.29], [5.409, 7.912, 15.649], [4.001, 5.902, 13.084], [3.002, 3.967, 17.36], [8.406, 8.527, 15.191], [8.839, 8.691, 17.598], [4.943, 1.586, 14.19], [0.086, 8.381, 13.501]]}, "run_times": ["melt and quench of 2 cells with the learned potential PET-MAD, 64 runs (165 atoms): 1,991 to 5,880 s each on 4 vCPUs (AMD EPYC, Intel Xeon).", "r²SCAN relaxation, 128 runs (165 atoms): 129 to 1,307 s each on 16 vCPUs (AMD EPYC, Intel Xeon).", "HSE06 single point, 4 runs (165 atoms): 437 to 1,139 s each on 16 vCPUs (AMD EPYC, Intel Xeon)."]}